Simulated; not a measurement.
{"title": "PH₃(g) → PH₂* + H*, at two top atoms that face each other across a trough (bare Al and bare N) on AlN(10-10)", "sort": "dissociative adsorption", "process": "epitaxy on AlN from the vapour, or its doping, pretreatment or contamination", "equation": "PH₃(g) → PH₂* + H*", "surface": "AlN(10-10): the unreconstructed m-plane. It is clean. The site is two top atoms that face each other across a trough (Al and N), which are bare. In the equation, * marks a group on the surface.", "molecules": ["phosphine"], "series": [{"series": "dissociative adsorption, as the reaction changes (crystal: AlN; face: (10-10); cover of the other sites: none; at two top atoms that face each other across a trough (bare Al and bare N))", "what_changes": "the reaction", "here": "PH₃(g) → PH₂* + H*"}, {"series": "dissociative adsorption, as the crystal changes (reaction: PH₃(g) → PH₂* + H*; face: (10-10); cover of the other sites: none; site: two top atoms that face each other across a trough)", "what_changes": "the crystal", "here": "AlN, at two top atoms that face each other across a trough (bare Al and bare N)"}, {"series": "dissociative adsorption, as the site changes (reaction: PH₃(g) → PH₂* + H*; crystal: AlN; face: (10-10); cover of the other sites: none)", "what_changes": "the site", "here": "at two top atoms that face each other across a trough (bare Al and bare N)"}], "method": {"slab": "The slab has 6 atomic layers, and was built at the bulk's r²SCAN+rVV10 lattice constants. Its lowest two layers are held, as is the underside's ending of H. The top's reconstruction and cover were chosen, and weren't tested against others. For this record DFT relaxed all but the 48 held atoms of the slab's 112 (Al₄₈N₄₈H₁₆), in a periodic cell of 12.42 by 9.95 Å at 90° (1.23 nm²) that is 22.5 Å high. Any DFT that went into making the slab beforehand, as for its lattice constants, was done in our DFT code, another plane-wave PAW code.", "dft": "Plane-wave PAW DFT in VASP 6.6.1, with a cutoff of 500 eV, a 2×2 mesh of k-points shifted from Γ by 0.5 and 0.5 of a step, Gaussian smearing of 0.02 eV and a dipole correction. Each gas is one molecule in a box, at the same cutoff. The PAW datasets are VASP's Al, H_GW, N_GW_new and P_h, whose projectors are applied in real space on slabs. Structures were converged on r²SCAN+rVV10's own forces, to 0.03 eV/Å unless a doubt says otherwise, by our optimiser, in which a learned potential only chooses the next point. Each energy is then a single point from a fresh start, with its total moment held at a whole number. Where a closed shell on a slab had orbitals that polarise easily, or a narrow gap, a start with opposed moments was tried too, and a triplet if that won, if the gap was narrow or, in r²SCAN+rVV10, if one atom had filled and empty levels close together. A molecule with a small gap was tried at other total moments. Other methods began from r²SCAN+rVV10's moments, and on a slab kept an open shell's total. The lowest state is given, and that search can miss a lower one. The values in HSE06-D3(BJ), rev-vdW-DF2 and RPBE are such single points on r²SCAN+rVV10's structures, and not those methods' own minima or saddles. RPBE has no dispersion term, so can put a state that dispersion binds, as it does a large adsorbed molecule, far too high. Short launches in RPBE start each run, seed its spins, and print the charges of r²SCAN+rVV10's orbitals, which they then hold still. Their energies and forces, of which VASP can warn, aren't used.", "search": "Paths were searched with the potential PET-MAD (PET-MAD-S 1.6, learned from r²SCAN without spin), with D3(BJ) added. From 2 choices of reacting atoms it relaxed 96 poses with the bonds half made, tried to climb from 3 of them to saddles, and drove the bonds from 10 other starts, and found 10 paths, repeats included. The choices were of these sorts: PH₂ goes to the Al atom and H to the N atom; PH₂ goes to the N atom and H to the Al atom. 2 of the lowest paths were then tried in DFT. The record gives one that runs downhill from the gas if there is one, and otherwise the lowest, preferring those without side reactions. Each saddle has a negative curvature in DFT, and was followed down on both sides. A lower path, or another reaction altogether, may exist. Any barrier between the gas and the path's start wasn't searched for in DFT.", "zero_point_terms": "They are harmonic, from the vibrations of 12 atoms at and around the reacting bonds, with all the others held. Each is for r²SCAN+rVV10's own states, and needn't suit a method whose value is between others. DFT's are from central differences of 0.03 Å, which soften the turning of an X–H, so that a free H₂'s or HF's reads up to about 200i cm⁻¹. "}, "known_errors": ["This sort of step missed our check against measurements. Against 3 measured activation energies of hydrides' and HCl's sticking on Si(001) and Ge(001), with zero-point terms added and the lowest of our mechanisms for each, r²SCAN+rVV10 was off by 0.33 eV on average (98% of their mean size), and too low in each. On the same structures the error was 0.26 eV (77%) in HSE06-D3(BJ), 0.21 eV (62%) in rev-vdW-DF2, 0.19 eV (57%) in RPBE. An apparent activation energy of sticking is only a rough measure of the saddle's energy from the gas. These checks, and any counts of repeated searches, are from calculations in our DFT code, another code. On our DFT code's structures for 81 cases, VASP's barriers and energies differed from that code's by a mean 0.016 eV in r²SCAN+rVV10 (1.4% of their mean size), by 0.009 eV or less in HSE06-D3(BJ) and RPBE (under 1%), and by 0.031 eV in rev-vdW-DF2 (3%). In the 38 quickest of 64 cases that were repeated whole, r²SCAN+rVV10's values differed by a median 0.013 eV (1%). But three of those searches ended with another path or site, and had values up to fourfold, or 1.5 eV, apart.", "In 94 random steps of this kind, a second search with two to four times the tries found a path more than 0.1 eV lower, or one with no barrier, in 6, where barriers averaged 1.0 eV. Six slower ones hadn't ended, and neither search can find a mechanism that wasn't among its routes.", "In our DFT code, a finer k-mesh moved barriers and reaction energies by under 0.01 eV on average (under 1%), and by 0.17 eV at most.", "Energies are electronic ones, extrapolated to no smearing, with no zero-point, thermal or entropy terms and no spin–orbit coupling. They hold for this slab and coverage, and the slab's size wasn't varied for this case."], "reacting_bonds": {"site_and_mechanism": "PH₂ goes to the Al atom and H to the N atom", "bonds_to_form": ["P113–Al2", "H114–N14"], "bonds_to_break": ["P113–H114"]}, "outcome": "One saddle was found on the path.", "values": [{"quantity": "barrier", "definition": "The energy of the saddle less that of the path's start.", "eV": {"r²SCAN+rVV10": 0.32, "HSE06-D3(BJ)": 0.31, "rev-vdW-DF2": 0.3, "RPBE": 0.32}, "agreement": "The slab's 3 methods with dispersion span 0.02 eV, or 6% of r²SCAN+rVV10's value.", "zero_point_term_to_add_eV": {"r²SCAN+rVV10": -0.1}}, {"quantity": "saddle's energy from the gas", "definition": "The energy of the saddle less that of the reactants apart. It's negative where the saddle lies below the gas's level.", "eV": {"r²SCAN+rVV10": -0.84, "HSE06-D3(BJ)": -0.97, "rev-vdW-DF2": -0.78, "RPBE": -0.27}, "agreement": "The slab's 3 methods with dispersion agree on the sign, and span 0.19 eV, or 23% of r²SCAN+rVV10's value. RPBE, without dispersion, has the same sign as r²SCAN+rVV10.", "zero_point_term_to_add_eV": {"r²SCAN+rVV10": -0.01}}, {"quantity": "reverse barrier", "definition": "The energy of the saddle less that of the path's end.", "eV": {"r²SCAN+rVV10": 1.01, "HSE06-D3(BJ)": 1.07, "rev-vdW-DF2": 0.96, "RPBE": 1.04}, "agreement": "The slab's 3 methods with dispersion span 0.11 eV, or 11% of r²SCAN+rVV10's value.", "zero_point_term_to_add_eV": {"r²SCAN+rVV10": -0.1}}, {"quantity": "adsorption energy", "definition": "The energy of the path's start less that of the reactants apart. It's negative where the gas binds, before it reacts. Only places near the reacting sites were searched.", "eV": {"r²SCAN+rVV10": -1.16, "HSE06-D3(BJ)": -1.28, "rev-vdW-DF2": -1.08, "RPBE": -0.59}, "agreement": "The slab's 3 methods with dispersion agree on the sign, and span 0.20 eV, or 17% of r²SCAN+rVV10's value. RPBE, without dispersion, has the same sign as r²SCAN+rVV10.", "zero_point_term_to_add_eV": {"r²SCAN+rVV10": 0.09}}, {"quantity": "reaction energy", "definition": "The energy of the path's end less that of the reactants apart. It's negative where the step releases energy. The product is the minimum in which this path ends, and may not be the lowest.", "eV": {"r²SCAN+rVV10": -1.86, "HSE06-D3(BJ)": -2.04, "rev-vdW-DF2": -1.73, "RPBE": -1.31}, "agreement": "The slab's 3 methods with dispersion agree on the sign, and span 0.31 eV, or 17% of r²SCAN+rVV10's value. RPBE, without dispersion, has the same sign as r²SCAN+rVV10.", "zero_point_term_to_add_eV": {"r²SCAN+rVV10": 0.09}}], "rate_constants": {"about": "log₁₀ of rates in s⁻¹ over one saddle at one site, by harmonic transition-state theory. Each takes its method's energies, and r²SCAN+rVV10's quantum vibrations of the atoms that the zero-point terms cover, with those under 50 cm⁻¹ raised to that. The spread is that of the methods with dispersion. It isn't the whole error, since tunnelling, other paths, anharmonic motion and the other atoms' entropy are left out. None is given where a barrier is too low for the theory, or from a molecule that the method binds by under 3kT. They haven't been checked against measurements, and aren't rates of growth or etching.", "tables": [{"of": "From the path's start over the saddle. The molecule can desorb instead, so this doesn't rank gases by how readily they react.", "rates": [{"celsius": 1100, "log10_per_second": {"r²SCAN+rVV10": 12.3, "HSE06-D3(BJ)": 12.4, "rev-vdW-DF2": 12.4, "RPBE": 12.3}, "spread_in_decades": 0.1}, {"celsius": 1350, "log10_per_second": {"r²SCAN+rVV10": 12.5, "HSE06-D3(BJ)": 12.5, "rev-vdW-DF2": 12.5, "RPBE": 12.5}, "spread_in_decades": 0.0}, {"celsius": 1600, "log10_per_second": {"r²SCAN+rVV10": 12.6, "HSE06-D3(BJ)": 12.6, "rev-vdW-DF2": 12.7, "RPBE": 12.6}, "spread_in_decades": 0.1}]}, {"of": "Backwards from the path's end over the saddle.", "rates": [{"celsius": 1100, "log10_per_second": {"r²SCAN+rVV10": 9.2, "HSE06-D3(BJ)": 9.0, "rev-vdW-DF2": 9.4, "RPBE": 9.1}, "spread_in_decades": 0.4}, {"celsius": 1350, "log10_per_second": {"r²SCAN+rVV10": 9.8, "HSE06-D3(BJ)": 9.6, "rev-vdW-DF2": 9.9, "RPBE": 9.7}, "spread_in_decades": 0.3}, {"celsius": 1600, "log10_per_second": {"r²SCAN+rVV10": 10.2, "HSE06-D3(BJ)": 10.0, "rev-vdW-DF2": 10.3, "RPBE": 10.1}, "spread_in_decades": 0.3}]}]}, "notes": ["HSE06-D3(BJ)'s exact exchange is on VASP's coarser grid (PRECFOCK = Fast). "], "states": {"about": "All of these are r²SCAN+rVV10's, unless a key names another method. An atom's number is its place in the cell, and a bonded neighbour is any atom within about 1.3 times the sum of the covalent radii, which at a saddle can be a mere contact. Energies count from the surface before the step, with any arriving gas far away. An imaginary wavenumber is from DFT's curvature along a direction that the optimiser's model gave, so its size is roughly a lower limit. Stiff vibrations are the harmonic ones above 1300 cm⁻¹, of the atoms around the reacting bonds alone. A slab's gap and edges are those of the whole thin slab at its k-points, surface states and underside included, so they aren't the material's own. Those points omit Γ, so they can overstate even the slab's gap, and serve only to compare states. Where a molecule has no bound empty level, its LUMO is a state of its box. The dipole is the whole cell's, and is positive where its positive end is on top. Bader's charges are from VASP's smooth valence density, in basins that critic2 found, and in tests lay up to 0.23 e from those of our DFT code (about 6% of Si's, and 10% of H's). ", "in_order": [{"state": "the surface before the step", "is": "a minimum", "bonded_neighbours_Å": {"Al2": "N6 1.76, N22 1.84, N23 1.84", "N14": "Al10 1.76, Al18 1.83, Al19 1.83"}, "bader_charges_e": {"Al2": 2.33, "N14": -2.32}, "gap_eV": {"r²SCAN+rVV10": 3.42, "HSE06-D3(BJ)": 4.16}, "band_edges_from_the_vacuum_eV": {"r²SCAN+rVV10": {"highest_filled": -5.83, "lowest_empty": -2.42}, "HSE06-D3(BJ)": {"highest_filled": -6.33, "lowest_empty": -2.16}}, "dipole_e_Å": 0.96}, {"state": "the arriving gas", "is": "a molecule of PH₃", "lengths_Å": {"P113–H114": 1.42}, "stiff_vibrations_per_cm": [2391, 2400, 2401], "bonded_neighbours_Å": {"P113": "H114 1.42, H116 1.42, H115 1.42", "H114": "P113 1.42"}, "bader_charges_e": {"P113": 1.35, "H114": -0.45}, "homo_lumo_gap_eV": {"r²SCAN+rVV10": 6.75, "HSE06-D3(BJ)": 6.92}}, {"state": "the path's start", "is": "a minimum", "energy_eV": -1.16, "lengths_Å": {"P113–Al2": 2.5, "H114–N14": 2.92, "P113–H114": 1.4}, "stiff_vibrations_per_cm": [2395, 2472, 2491], "bonded_neighbours_Å": {"Al2": "N6 1.79, N23 1.88, N22 1.88, P113 2.50", "N14": "Al10 1.77, Al18 1.84, Al19 1.84", "P113": "H116 1.40, H114 1.40, H115 1.42, Al2 2.50", "H114": "P113 1.40"}, "bader_charges_e": {"Al2": 2.37, "N14": -2.3, "P113": 1.27, "H114": -0.42, "sum over the atoms from the gas": -0.02}, "gap_eV": {"r²SCAN+rVV10": 3.12, "HSE06-D3(BJ)": 3.86}, "dipole_e_Å": 1.35}, {"state": "the saddle", "is": "a saddle", "energy_eV": -0.84, "lengths_Å": {"P113–Al2": 2.44, "H114–N14": 1.67, "P113–H114": 1.52}, "angles_deg": {"H114–P113–Al2": 93, "P113–H114–N14": 144}, "imaginary_wavenumber_per_cm": 549, "stiff_vibrations_per_cm": [1615, 2452, 2473], "bonded_neighbours_Å": {"Al2": "N6 1.79, N22 1.90, N23 1.90, P113 2.44", "N14": "Al10 1.78, Al18 1.86, Al19 1.86", "P113": "H115 1.41, H116 1.41, H114 1.52, Al2 2.44", "H114": "P113 1.52"}, "bader_charges_e": {"Al2": 2.36, "N14": -2.24, "P113": 0.73, "H114": 0.06, "sum over the atoms from the gas": -0.09}, "gap_eV": {"r²SCAN+rVV10": 3.1, "HSE06-D3(BJ)": 3.84}, "dipole_e_Å": 1.25}, {"state": "the path's end", "is": "a minimum", "energy_eV": -1.86, "lengths_Å": {"P113–Al2": 2.39, "H114–N14": 1.03, "P113–H114": 2.5}, "stiff_vibrations_per_cm": [2362, 2372, 3297], "bonded_neighbours_Å": {"Al2": "N6 1.83, N23 1.95, N22 1.95, P113 2.39", "N14": "H114 1.03, Al10 1.85, Al18 1.93, Al19 1.93", "P113": "H115 1.42, H116 1.42, Al2 2.39", "H114": "N14 1.03"}, "bader_charges_e": {"Al2": 2.34, "N14": -2.09, "P113": 0.17, "H114": 0.47, "sum over the atoms from the gas": -0.27}, "gap_eV": {"r²SCAN+rVV10": 2.59, "HSE06-D3(BJ)": 3.28}, "dipole_e_Å": 0.73}]}, "structures": {"about": "Positions in Å of the reacting groups and the atoms that hold them, with the vacuum along +z. The slab is periodic in its plane, so two bonded atoms may be printed a cell apart. The minima and saddles are r²SCAN+rVV10's.", "the path's start": "Al2 4.66 2.56 13.67; N6 4.66 4.34 13.73; Al10 4.66 -2.39 13.51; N14 4.66 -0.63 13.74; Al18 3.10 -0.04 12.94; Al19 6.21 -0.04 12.94; N22 3.11 1.85 12.87; N23 6.20 1.85 12.87; P113 4.64 1.38 15.87; H114 3.53 0.57 16.15; H115 4.65 2.18 17.04; H116 5.70 0.51 16.17", "the saddle": "Al2 4.66 2.62 13.73; N6 4.66 4.41 13.71; Al10 4.66 -2.45 13.50; N14 4.66 -0.69 13.74; Al18 3.10 -0.05 12.94; Al19 6.21 -0.05 12.94; N22 3.13 1.86 12.90; N23 6.18 1.86 12.90; P113 4.66 1.45 15.88; H114 4.66 0.09 15.21; H115 3.58 1.59 16.76; H116 5.75 1.58 16.75", "the path's end": "Al2 4.66 2.62 13.86; N6 4.66 4.44 13.69; Al10 4.66 -2.57 13.51; N14 4.66 -0.74 13.75; Al18 3.07 -0.02 12.93; Al19 6.24 -0.02 12.93; N22 3.14 1.86 12.90; N23 6.17 1.86 12.90; P113 4.67 1.71 16.07; H114 4.66 -0.39 14.72; H115 3.66 2.59 16.54; H116 5.73 2.54 16.50"}, "run_times": ["relaxations with the learned potential PET-MAD and D3(BJ) (112 atoms): 27 s on 8 vCPUs (Intel Xeon).", "search for the step's paths with the learned potential PET-MAD and D3(BJ) (116 atoms): 1,319 s on 16 vCPUs (AMD EPYC).", "r²SCAN+rVV10 relaxation in VASP, with the learned potential PET-MAD choosing the steps, 3 runs (112 to 116 atoms): 537 to 853 s each on 32 vCPUs (AMD EPYC, Intel Xeon).", "r²SCAN+rVV10 single point in VASP, after a rough start in RPBE, 6 runs (112 to 116 atoms): 290 to 379 s each on 32 vCPUs (AMD EPYC).", "r²SCAN+rVV10 relaxation of a molecule in VASP, with the learned potential PET-MAD choosing the steps (4 atoms): 144 s on 8 vCPUs (AMD EPYC).", "r²SCAN+rVV10 single point of a molecule in VASP, after a rough start in RPBE (4 atoms): 100 s on 8 vCPUs (AMD EPYC).", "r²SCAN+rVV10 search for saddles and their ends in VASP, with the learned potential PET-MAD choosing the steps (116 atoms): 4,104 s on 32 vCPUs (Intel Xeon).", "rev-vdW-DF2 single point of a molecule in VASP, after a rough start in RPBE (4 atoms): 47 s on 8 vCPUs (AMD EPYC).", "RPBE single point of a molecule in VASP, after a rough start in RPBE (4 atoms): 17 s on 8 vCPUs (AMD EPYC).", "HSE06-D3(BJ) single point of a molecule in VASP, after a rough start in RPBE (4 atoms): 37 s on 8 vCPUs (AMD EPYC).", "rev-vdW-DF2 single point in VASP, after a rough start in RPBE, 4 runs (112 to 116 atoms): 255 to 402 s each on 16 vCPUs (AMD EPYC).", "RPBE single point in VASP, after a rough start in RPBE, 4 runs (112 to 116 atoms): 278 to 327 s each on 16 vCPUs (AMD EPYC, Intel Xeon).", "HSE06-D3(BJ) single point in VASP, after a rough start in RPBE, 4 runs (112 to 116 atoms): 1,409 to 1,644 s each on 32 vCPUs (AMD EPYC, Intel Xeon).", "r²SCAN+rVV10 force constants by finite differences in VASP, 4 runs (112 to 116 atoms): 4,103 to 11,079 s each on 32 vCPUs (AMD EPYC, Intel Xeon).", "r²SCAN+rVV10 force constants by finite differences in VASP (4 atoms): 666 s on 8 vCPUs (AMD EPYC)."]}